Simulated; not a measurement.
{"formula": "Mn3Ni4Sn", "space_group": "R-3m", "property": "magnetic moments under pressure", "method": {"name": "r²SCAN, from cells of slightly less and more volume with the shape and atoms relaxed, at 0 K", "program": "dft", "known_error": "In our tests of r²SCAN on three strongly magnetic metals, the net moment's fall with pressure was within 12% of the measured one in two of them, but three times too small in YFe₂, and in 29 crystals whose d ln m/d ln V was 1 or more, another meta-GGA found no magnetic order in half, and typically differed by a factor of two in the rest."}, "notes": ["r²SCAN can give V, Cr or Mn moments that are too large, or that the real metal lacks, and may then make it far too soft. In one test, on ten metals in which a third or more of the atoms were of those elements and had at least 1 μB, three bulk moduli were 24 to 43% below the measured ones, and the rest within 18%.", "The values leave out spin–orbit coupling.", "The remaining notes are on the crystal's structure and ground state.", "r²SCAN can give a metal moments that are too large, or that the real one lacks, and can choose the wrong order.", "r²SCAN's large moments on Mn made several metals' volumes over 5% too large in our tests."], "caution": "The crystal's structure or ground state is in some doubt; see the notes after the results.", "structure": {"cell": {"a": 4.162, "c": 20.936}, "sites": [["Mn", "3a", 0, 0, 0], ["Mn", "6c", 0, 0, 0.2516], ["Ni", "6c", 0, 0, 0.1173], ["Ni", "6c", 0, 0, 0.3721], ["Sn", "3b", 0, 0, 0.5]], "relaxed_in": "r²SCAN", "starting_structure": "a calculated one from the Materials Project"}, "values": {"log_moment_slope_with_log_volume": 0.41, "hydrostatic_bulk_modulus_GPa": 149}, "ground_state": {"method": "r²SCAN", "program": "dft", "energy_above_hull_meV_per_atom": 28, "magnetic_order": "antiferromagnetic", "kind_of_order_is_decided_in_this_method": false}, "notes_on_the_results": {"notes": ["With 2% less and more volume (steps of 0.02 in ln V), and the shape and atoms relaxed, in the same magnetic order, the pressure changes by +3.13 and −2.84 GPa, which is a bulk modulus of 149 GPa. Each 1% of volume changes a by 0.31% and c by 0.37%.", "The integral of the spin density's size, which is 1.91 μB per atom, changes by −0.82% when squeezed and by +0.81% when stretched, so d ln m/d ln V is 0.41.", "The remaining notes are on the crystal's structure and ground state.", "The magnetic order is undecided, since the lowest states are too close to rank with confidence."]}, "run_times": {"this_property": ["r²SCAN relaxation in a fixed cell, 5 runs (16 atoms, 432 k-points, spin-polarised): from 28 s (1 step) to 73 s (4 steps) on 16 vCPUs (Intel Xeon), summing to 3.7 min."]}}